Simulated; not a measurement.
{"formula": "Sr(NO3)2", "space_group": "Pa-3", "property": "band gap", "method": {"name": "HSE06, without phonons or spin–orbit coupling, but for the values that name the coupling", "program": "dft"}, "notes": ["The nitrate ion also absorbs light near 4.1 eV, by an excitation within the ion, which a band gap leaves out (in water at 303 nm: Holliman et al., 2017, Sci. Rep. 7, 11105)."], "structure": {"cell": {"a": 7.767}, "sites": [["Sr", "4a", 0, 0, 0], ["N", "8c", 0.3412, 0.3412, 0.3412], ["O", "24d", 0.0273, 0.7296, 0.7806]], "relaxed_in": "r²SCAN", "starting_structure": "a measured one from the Crystallography Open Database"}, "values": {"band_gap_eV": 5.88, "gap_type": "direct", "valence_top_at": "Γ", "conduction_bottom_at": "Γ", "least_direct_gap_eV": 5.88, "band_gap_with_spin_orbit_eV": 5.87}, "ground_state": {"method": "r²SCAN", "program": "dft", "energy_above_hull_meV_per_atom": 0, "band_gap_eV": 4.4, "magnetic_order": "none"}, "notes_on_the_results": {"notes": ["The gap with spin–orbit coupling is HSE06's, less the 0.01 eV that the coupling takes from the gap in r²SCAN on this structure."], "on_the_method": {"known_error": "In our tests on crystals other than halides to which it gave 4 to 6 eV, HSE06 missed 14 measured band gaps by 0.4 eV on average, nearly always too narrow, and 28 edges of absorption by as much, either way."}}, "run_times": {"this_property": ["HSE06 single point (36 atoms, 3×3×3 k-mesh): 20 s on 16 vCPUs (AMD EPYC).", "HSE06 single point with band energies (36 atoms, 3×3×3 k-mesh, bands at 1 k-point): 25 s on 16 vCPUs (AMD EPYC).", "r²SCAN+SOC single point with band energies (36 atoms, 3×3×3 k-mesh, with a search for the band edges over many further k-points): 24 s on 16 vCPUs (AMD EPYC).", "Together these used 18 vCPU-minutes.", "Of these, the runs added for a study of the band edges with spin–orbit coupling (methods run: r²SCAN+SOC) used 6.4 vCPU-minutes.", "A calculation may also rest on runs that weren't added for it."]}}